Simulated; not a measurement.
{"material": "amorphous SiO₂/largely crystalline HfO₂ with an oxide layer of 50% Ce and 50% Ga", "family": "dipole layers between amorphous silica and largely crystalline hafnia", "design": {"dopant": "Ce", "codopant": "Ga", "share": 50}, "added_cations_1e14_per_cm2": {"Ce": 3.63, "Ga": 3.63}, "method": "Learned potentials made this structure. NEP89 quenched the two films, and PET-MAD relaxed them, and then, with every mass set to 25 u, melted the middle of the stack at 5000 K, held it at 3200 K for 4.5 ps, cooled it to 1400 K in 9 ps and then to 100 K, and relaxed it. r²SCAN at 500 eV (PAW, Γ point, dipole correction) then relaxed it for up to 12 steps, towards 0.12 eV/Å. Atoms tagged 0 stayed where the potentials put them, and those tagged 2 moved as one body. The undoped stacks' and crystalline oxides' values were calculated beforehand in the DFT code, with the same PAW files. A threshold shift is the vacuum step of a blank, which is the same stack with a layer of HfO₂, less this stack's.", "check_against_measurements": "This method missed its check: for six elements, differences between mean shifts were 0.32 V off, where 0.25 was allowed and predicting no change gives 0.44. That supports a large change's direction, and not its size. The other quantities are unchecked. No measured shift was compared for Ce. No measured shift was compared for Ga.", "limits": "There is no silicon channel, gate metal or fixed charge, and the layer was put at the interface by hand. The potentials have no explicit long-range electrostatics. PET-MAD's energies favour large dipoles more than r²SCAN's do, so it probably exaggerates differences between layers. The slab's free faces can set its gap. The melt's height is fixed by an assumed volume for each oxide, which the added thickness mostly repeats.", "note": "This is one small glass. Its step scatters from glass to glass by 0.6 to 1.2 V, depending on the layer, so only the mean of many is a prediction. A state's shares are as the DFT code divides it among the atoms, and another division would give other shares.", "zero_of_the_shifts": "The blank only adds HfO₂ to HfO₂, which should shift nothing, yet its vacuum step lies 0.26 ± 0.05 V from that of the stack with no layer, for an unknown cause. So the zero of these shifts is unsure by about that much, and those from the blank were mostly more negative than the measured ones. This layer's mean shift is negative from the blank and positive from the stack with no layer, so the calculation doesn't show which way it moves a threshold.", "threshold_shift_of_all_cells_V": {"mean": -0.253, "standard_error": 0.059, "cells": 126, "mean_from_the_stack_with_no_layer": 0.024}, "r2SCAN": {"vacuum_step_hafnia_less_silica_eV": -1.008, "slab_gap_eV": 0.875, "highest_filled_state_shares": {"Si": 0.0, "O": 0.93, "Hf": 0.04, "Ce": 0.03, "Ga": 0.01}, "lowest_empty_state_shares": {"Si": 0.0, "O": 0.04, "Hf": 0.0, "Ce": 0.96, "Ga": 0.0}, "threshold_shift_V": -0.532, "largest_force_left_eV_per_angstrom": 0.062, "dopants": {"Ce": {"effective_coordination_number": 4.84, "oxygen_bond_angstrom": 2.204, "share_of_its_oxygens_on_Si": 0.68, "share_of_its_oxygens_on_Hf": 0.23}, "Ga": {"effective_coordination_number": 3.9, "oxygen_bond_angstrom": 1.835, "share_of_its_oxygens_on_Si": 0.46, "share_of_its_oxygens_on_Hf": 0.38}}, "Si_O_Si_bridges": 40, "oxygens_on_one_Si": 17, "O_O_bonds": 0}, "structure_from_the_learned_potentials": {"cell_angstrom": [10.5, 10.5, 30.0], "elements": "Si O Si O O O O Si Si Si O Si Si O O O O O Si O O O Si Si O O Si O O Si Si O Si O O O O O Si O O Si O O O O O Si Si O O O O Si Si O O O O O O Si Si O O O O Si O Si O O O Hf Hf O Hf Hf O Hf Hf O O O O O O O O O Hf Hf Hf O O O O O O O Hf Hf Hf Hf O O O O Hf O O O Hf O O Hf O O O O O Hf O O O O O Hf O O O O Hf O Hf Hf Hf Hf O O O O O Hf O O Ce O O Ce O Ce O Ce O O O Ga Ga O O O O O Ga Ga", "tags": "1111100100001101100111010101011000010011100001010010110000011100101110112221112112112111112221111212111212121111121222121121221211121111121112211111111111111111111111", "positions_angstrom": [[7.168, 5.204, 9.945], [0.937, 5.827, 14.446], [1.745, 4.164, 11.031], [4.197, 2.098, 13.018], [7.129, 0.788, 9.826], [4.228, 0.771, 6.361], [3.615, 0.023, 8.715], [9.962, 5.963, 10.333], [8.544, 1.323, 6.477], [1.654, 8.799, 6.981], [7.317, 7.693, 6.458], [6.32, 3.353, 6.513], [9.928, 5.34, 14.627], [7.017, 3.486, 10.295], [10.498, 6.438, 8.902], [9.448, 5.298, 16.214], [8.813, 4.914, 9.954], [3.289, 8.769, 6.812], [4.272, 9.977, 7.33], [7.06, 5.813, 11.564], [0.049, 10.088, 12.646], [6.372, 6.144, 15.138], [1.027, 1.058, 6.192], [6.338, 2.197, 9.571], [3.034, 5.487, 8.378], [5.03, 1.982, 10.595], [7.544, 6.204, 7.101], [9.274, 7.119, 11.241], [8.376, 9.32, 8.341], [4.809, 0.97, 11.959], [8.498, 2.892, 14.02], [3.107, 3.1, 7.487], [0.102, 6.146, 7.322], [7.594, 2.522, 5.928], [7.888, 10.376, 6.061], [8.842, 1.555, 13.235], [9.104, 5.886, 6.794], [1.35, 9.315, 8.523], [0.469, 9.94, 11.079], [9.501, 10.302, 10.449], [0.64, 5.329, 11.242], [2.081, 4.222, 8.022], [1.308, 1.248, 7.798], [0.946, 4.78, 7.015], [2.177, 1.953, 5.414], [1.722, 3.095, 12.205], [8.712, 1.345, 8.121], [6.992, 1.429, 15.996], [7.343, 9.203, 7.061], [6.665, 4.953, 6.52], [6.261, 0.529, 12.466], [1.139, 9.95, 5.934], [3.816, 10.253, 11.737], [3.921, 5.792, 9.721], [8.544, 0.18, 9.245], [5.803, 9.532, 7.453], [6.145, 2.661, 7.991], [0.892, 7.412, 6.673], [7.179, 6.339, 8.68], [1.695, 0.737, 14.287], [1.532, 3.659, 9.473], [0.819, 9.94, 14.103], [2.012, 0.276, 8.909], [4.918, 3.121, 5.676], [3.224, 4.948, 11.012], [10.025, 1.533, 5.832], [1.466, 0.571, 10.4], [8.153, 6.793, 12.381], [5.395, 5.108, 9.851], [3.613, 2.255, 6.187], [3.932, 7.346, 10.044], [7.201, 3.956, 17.955], [2.055, 9.681, 22.737], [9.061, 8.009, 23.867], [0.322, 5.573, 22.259], [0.312, 3.658, 21.285], [9.064, 2.697, 21.668], [9.397, 8.838, 16.8], [9.071, 4.583, 22.765], [2.192, 2.722, 17.688], [5.563, 7.807, 20.056], [7.312, 6.764, 23.995], [4.327, 7.335, 13.236], [7.366, 1.052, 21.441], [5.559, 1.617, 23.442], [3.782, 3.818, 18.771], [7.395, 8.991, 20.349], [3.362, 6.735, 16.031], [2.088, 7.033, 18.544], [7.174, 1.348, 17.62], [3.802, 0.282, 23.274], [7.303, 0.281, 23.286], [5.559, 8.018, 23.861], [3.789, 8.855, 20.452], [3.822, 3.6, 21.375], [10.03, 9.771, 15.092], [0.326, 1.822, 17.629], [3.814, 9.204, 24.577], [7.304, 6.412, 20.358], [9.062, 1.613, 23.458], [0.312, 0.531, 19.431], [0.303, 5.965, 18.059], [3.826, 0.296, 19.491], [3.822, 5.576, 22.257], [0.273, 6.4, 20.253], [2.061, 1.617, 23.439], [5.399, 6.938, 18.228], [2.05, 7.11, 22.061], [5.425, 2.921, 17.994], [3.775, 1.046, 21.406], [9.125, 10.05, 18.435], [4.372, 4.684, 13.915], [2.058, 2.69, 21.653], [5.572, 4.59, 22.754], [8.963, 1.882, 19.613], [0.301, 0.279, 23.284], [5.552, 7.11, 22.055], [3.811, 6.762, 23.998], [2.008, 9.954, 19.008], [0.307, 9.199, 24.586], [3.826, 1.46, 17.764], [3.663, 5.762, 18.135], [7.301, 9.202, 24.586], [3.962, 6.192, 20.255], [2.071, 4.587, 22.756], [0.312, 6.758, 24.004], [7.323, 3.648, 21.259], [7.327, 5.574, 22.257], [4.88, 4.625, 16.767], [1.195, 8.523, 11.024], [7.112, 0.075, 15.221], [5.561, 9.682, 22.725], [7.27, 0.339, 19.488], [0.116, 9.067, 20.363], [8.988, 2.933, 17.843], [8.983, 7.781, 20.178], [5.582, 2.702, 21.703], [2.058, 8.013, 23.866], [0.478, 7.597, 16.609], [9.097, 7.21, 18.263], [0.255, 1.096, 21.422], [9.064, 7.106, 22.059], [9.055, 9.677, 22.74], [1.925, 8.088, 20.198], [7.423, 8.158, 12.774], [9.804, 3.815, 14.066], [8.004, 10.124, 13.277], [8.257, 2.47, 15.656], [1.776, 8.614, 14.079], [7.185, 6.144, 16.964], [2.701, 2.88, 15.478], [3.157, 8.217, 11.877], [7.11, 3.524, 13.466], [5.474, 4.024, 12.19], [7.764, 8.094, 16.232], [5.618, 2.283, 15.901], [1.942, 1.977, 19.652], [2.379, 2.272, 13.692], [1.735, 7.215, 15.31], [8.868, 6.167, 13.686], [5.666, 1.881, 19.747], [1.821, 4.708, 17.484], [5.546, 9.843, 19.0], [9.873, 4.349, 18.714], [4.639, 6.408, 14.746], [4.381, 3.558, 15.33]]}, "structure_after_r2SCAN": {"cell_angstrom": [10.5, 10.5, 30.0], "elements": "Si O Si O O O O Si Si Si O Si Si O O O O O Si O O O Si Si O O Si O O Si Si O Si O O O O O Si O O Si O O O O O Si Si O O O O Si Si O O O O O O Si Si O O O O Si O Si O O O Hf Hf O Hf Hf O Hf Hf O O O O O O O O O Hf Hf Hf O O O O O O O Hf Hf Hf Hf O O O O Hf O O O Hf O O Hf O O O O O Hf O O O O O Hf O O O O Hf O Hf Hf Hf Hf O O O O O Hf O O Ce O O Ce O Ce O Ce O O O Ga Ga O O O O O Ga Ga", "tags": "1111100100001101100111010101011000010011100001010010110000011100101110112221112112112111112221111212111212121111121222121121221211121111121112211111111111111111111111", "positions_angstrom": [[7.163, 5.276, 9.968], [0.854, 6.168, 14.393], [1.694, 4.237, 11.015], [4.127, 2.374, 12.972], [7.135, 0.836, 9.844], [4.228, 0.771, 6.361], [3.615, 0.023, 8.715], [9.943, 6.034, 10.338], [8.544, 1.323, 6.477], [1.654, 8.799, 6.981], [7.317, 7.693, 6.458], [6.32, 3.353, 6.513], [9.844, 5.672, 14.57], [6.968, 3.57, 10.294], [10.498, 6.438, 8.902], [9.352, 5.637, 16.147], [8.797, 4.959, 10.032], [3.289, 8.769, 6.812], [4.272, 9.977, 7.33], [7.023, 5.981, 11.538], [0.076, 10.47, 12.645], [6.336, 6.47, 15.05], [1.027, 1.058, 6.192], [6.338, 2.242, 9.579], [3.034, 5.487, 8.378], [5.0, 2.083, 10.569], [7.544, 6.204, 7.101], [9.25, 7.25, 11.142], [8.376, 9.32, 8.341], [4.724, 1.166, 11.977], [8.445, 3.188, 13.951], [3.107, 3.1, 7.487], [0.102, 6.146, 7.322], [7.594, 2.522, 5.928], [7.888, 10.376, 6.061], [8.736, 1.839, 13.163], [9.104, 5.886, 6.794], [1.35, 9.315, 8.523], [0.452, 10.122, 11.118], [9.491, 10.368, 10.458], [0.633, 5.435, 11.247], [2.081, 4.222, 8.022], [1.308, 1.248, 7.798], [0.946, 4.78, 7.015], [2.177, 1.953, 5.414], [1.617, 3.179, 12.192], [8.712, 1.345, 8.121], [6.898, 1.811, 15.942], [7.343, 9.203, 7.061], [6.665, 4.953, 6.52], [6.163, 0.749, 12.523], [1.139, 9.95, 5.934], [3.684, 10.493, 11.8], [3.871, 5.859, 9.726], [8.544, 0.18, 9.245], [5.803, 9.532, 7.453], [6.145, 2.661, 7.991], [0.892, 7.412, 6.673], [7.179, 6.339, 8.68], [1.651, 1.044, 14.446], [1.498, 3.701, 9.472], [0.784, 10.268, 14.111], [2.012, 0.276, 8.909], [4.918, 3.121, 5.676], [3.195, 4.977, 11.001], [10.025, 1.533, 5.832], [1.464, 0.668, 10.364], [8.105, 7.041, 12.277], [5.363, 5.221, 9.892], [3.613, 2.255, 6.187], [3.818, 7.406, 10.051], [7.101, 4.358, 17.856], [1.945, 10.115, 22.652], [8.951, 8.443, 23.783], [0.212, 6.007, 22.174], [0.201, 4.096, 21.207], [8.953, 3.134, 21.591], [9.295, 9.216, 16.747], [8.96, 5.017, 22.68], [2.095, 3.143, 17.617], [5.456, 8.246, 19.972], [7.201, 7.198, 23.911], [4.364, 7.704, 13.219], [7.251, 1.494, 21.362], [5.449, 2.051, 23.357], [3.696, 4.246, 18.685], [7.294, 9.426, 20.276], [3.291, 7.1, 15.963], [2.002, 7.468, 18.471], [7.054, 1.766, 17.563], [3.692, 0.716, 23.19], [7.193, 0.715, 23.201], [5.448, 8.452, 23.776], [3.68, 9.295, 20.376], [3.71, 4.039, 21.296], [9.951, 10.114, 15.038], [0.226, 2.254, 17.551], [3.703, 9.638, 24.493], [7.197, 6.847, 20.268], [8.951, 2.047, 23.373], [0.2, 0.958, 19.357], [0.212, 6.375, 18.02], [3.723, 0.73, 19.415], [3.712, 6.01, 22.173], [0.168, 6.841, 20.164], [1.95, 2.051, 23.355], [5.326, 7.358, 18.144], [1.94, 7.544, 21.976], [5.331, 3.331, 17.924], [3.661, 1.482, 21.327], [9.002, 10.476, 18.348], [4.321, 5.03, 13.815], [1.949, 3.123, 21.578], [5.462, 5.024, 22.67], [8.86, 2.308, 19.539], [0.19, 0.713, 23.2], [5.442, 7.544, 21.97], [3.701, 7.196, 23.914], [1.9, 10.389, 18.938], [0.197, 9.633, 24.501], [3.727, 1.885, 17.682], [3.576, 6.192, 18.066], [7.191, 9.636, 24.501], [3.867, 6.628, 20.168], [1.96, 5.021, 22.671], [0.202, 7.192, 23.92], [7.211, 4.084, 21.179], [7.216, 6.008, 22.172], [4.798, 5.04, 16.676], [1.106, 8.675, 11.123], [7.036, 0.433, 15.216], [5.45, 10.116, 22.641], [7.169, 0.769, 19.426], [-0.006, 9.502, 20.277], [8.902, 3.355, 17.771], [8.865, 8.204, 20.101], [5.468, 3.14, 21.632], [1.947, 8.447, 23.781], [0.377, 7.963, 16.544], [8.975, 7.618, 18.177], [0.15, 1.532, 21.338], [8.954, 7.54, 21.975], [8.945, 10.111, 22.655], [1.818, 8.533, 20.116], [7.42, 8.462, 12.53], [9.726, 4.146, 13.987], [7.941, 10.37, 13.317], [8.185, 2.816, 15.585], [1.722, 8.938, 14.058], [7.12, 6.523, 16.901], [2.624, 3.295, 15.419], [3.107, 8.414, 11.859], [7.04, 3.818, 13.416], [5.401, 4.204, 12.144], [7.725, 8.456, 16.059], [5.531, 2.668, 15.811], [1.84, 2.411, 19.572], [2.321, 2.522, 13.72], [1.645, 7.547, 15.276], [8.793, 6.512, 13.634], [5.544, 2.304, 19.674], [1.716, 5.13, 17.428], [5.444, 10.269, 18.931], [9.734, 4.782, 18.662], [4.599, 6.75, 14.719], [4.308, 3.951, 15.271]]}, "run_times": ["melt and quench of 2 cells with the learned potential PET-MAD, 64 runs (166 atoms): 2,570 to 5,156 s each on 4 vCPUs (AMD EPYC, Intel Xeon).", "r²SCAN relaxation, 128 runs (166 atoms): 388 to 4,850 s each on 16 vCPUs (AMD EPYC, Intel Xeon).", "HSE06 single point, 4 runs (166 atoms): 879 to 1,239 s each on 16 vCPUs (AMD EPYC, Intel Xeon)."]}